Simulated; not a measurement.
{"formula": "ZrNBr", "space_group": "R-3m", "property": "one free layer's structure and bands, and the energy to peel it off the crystal", "method": {"name": "r²SCAN+rVV10, with HSE06 for the gap that is marked so", "program": "dft", "known_error": "In our tests its exfoliation energies lay within the wide scatter of measurements for three crystals and 35% under the one measurement for a fourth, the gaps of 11 monolayers were on average a fifth narrower than tunnelling spectra give on a substrate (which itself narrows them), and the ionisation energies of three dichalcogenides were within 0.15 eV of the usual values on a substrate, so that with the narrow gaps their affinities came out 0.4 to 0.6 eV too large, while wide-gap BN's ionisation energy was 1.5 eV too small. Those tests were all without HSE06."}, "notes": ["The layer's values leave out spin–orbit coupling.", "The shortest contact between the crystal's layers is Br–Br.", "The layer was relaxed with about 14 Å of vacuum between its images, keeping its symmetry, and wasn't tested for distortions or unstable vibrations. Its cell is converged to about 0.3% by its stress, with any steps made between relaxations in fixed cells.", "The space group and the ground state are the bulk crystal's, as are the sizes of the errors in the later notes, though their warnings about the method hold for the layer too.", "The remaining notes are on the crystal's structure and ground state.", "The gap in r²SCAN+rVV10 is typically 20 to 30% too narrow, by our tests."], "caution": "Some of these results are doubtful; see the notes after them.", "structure": {"free_layer": {"layer_group_in_its_standard_setting": "p-3m1", "cell": {"a": 3.641, "b": 3.641, "gamma": 120.0}, "columns": ["element", "x", "y", "height_Å"], "atoms": [["Zr", 0.6667, 0.3333, -1.3], ["Zr", 0.3333, 0.6667, 1.3], ["N", 0.3333, 0.6667, -0.863], ["N", 0.6667, 0.3333, 0.863], ["Br", 0.0, 0.0, -3.278], ["Br", 0.0, 0.0, 3.278]], "relaxed_in": "r²SCAN+rVV10"}, "bulk_crystal": {"cell": {"a": 3.641, "c": 29.342}, "sites": [["Zr", "6c", 0, 0, 0.1224], ["N", "6c", 0, 0, 0.1961], ["Br", "6c", 0, 0, 0.3884]], "relaxed_in": "r²SCAN+rVV10", "starting_structure": "a calculated one from the Materials Project"}}, "values": {"exfoliation_energy_meV_per_Å2": 16.5, "exfoliation_energy_meV_per_atom": 31, "layer_band_gap_eV": 1.94, "layer_gap_is_direct": false, "layer_least_direct_gap_eV": 2.35, "layer_valence_top_at": "a point 0.1 of the way from Γ to M", "layer_conduction_bottom_at": "K", "layer_band_gap_hse06_eV": 2.59, "layer_ionisation_energy_eV": 6.59, "layer_electron_affinity_eV": 4.65, "layer_magnetic_order": "none", "layer_thickness_between_outermost_nuclei_Å": 6.56, "layer_strain_when_freed_percent": 0.0, "layer_spacing_in_the_crystal_Å": 9.78, "shortest_contact_between_layers_Å": 3.85}, "ground_state": {"method": "r²SCAN+rVV10", "program": "dft", "energy_above_hull_meV_per_atom": 0, "magnetic_order": "none"}, "notes_on_the_results": {"notes": ["Where the edges lie is less sure than the gap, since other valleys may come close.", "In HSE06, by the DFT code, at the same positions and without spin–orbit coupling, the layer's gap is 2.59 eV, indirect by 0.47 eV. The crystal's gap in HSE06 is 2.36 eV."]}, "run_times": {"this_property": ["r²SCAN+rVV10 single point, 6 runs (6 atoms): from 4 s (49 k-points, cell with vacuum) to 7 s (147 k-points) on 4 vCPUs (AMD EPYC), summing to 34 s.", "r²SCAN+rVV10 relaxation in a fixed cell, 2 runs (6 atoms, 49 k-points, cell with vacuum): 6 s (3 steps) and 7 s (5 steps) on 4 vCPUs (AMD EPYC).", "r²SCAN+rVV10 single point with band energies, 3 runs (6 atoms, 49 k-points, cell with vacuum): from 6 s (bands at 55 k-points) to 9 s (bands at 43 k-points) on 4 vCPUs (AMD EPYC), summing to 23 s.", "HSE06 single point with band energies, 2 runs (6 atoms): 9 s (100 k-points, bands at 1 k-point) and 20 s (98 k-points, bands at 3 k-points, cell with vacuum) on 16 vCPUs (AMD EPYC).", "Together these used 12 vCPU-minutes."]}}